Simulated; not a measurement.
{"formula": "TiVRh", "space_group": "Cmmm", "property": "Bader charges", "method": {"name": "r²SCAN, with Bader's analysis of the density", "program": "our DFT code", "known_error": "In our tests on over 100 crystals, our DFT code's and VASP's mean charges of an element differed by 0.01 e in the median, and by about 0.3 e at most, in perchlorates, where our DFT code's match a calculation with all the electrons."}, "notes": ["Sites are numbered by element in the order of the structure's list, and are given only where an element's atoms differ by 0.05 e or more.", "A Bader charge is not an oxidation state: in a salt it's usually smaller, and in an alloy it also counts how the atoms share the space.", "Our own script averages the atoms' charges, and gives any maximum of the density on a bond between two like atoms of a non-metal or metalloid to those atoms.", "Electrons between the atoms, as in an electride, count as an atom's unless the density has a maximum there."], "caution": "The crystal's structure or ground state is in some doubt; see the notes after the results.", "values": {"mean_charges_e": {"Ti": 1.29, "V": 0.31, "Rh": -1.6}, "charges_of_unlike_sites_e": {"V1": 0.54, "V2": 0.09}, "mean_basin_volumes_Å3": {"Ti": 9.9, "V": 12.9, "Rh": 20.4}}, "structure": {"cell": {"a": 4.202, "b": 13.239, "c": 3.102}, "sites": [["Ti", "4i", 0, 0.3375, 0], ["V", "2a", 0, 0, 0], ["V", "2c", 0.5, 0, 0.5], ["Rh", "4j", 0, 0.1689, 0.5]], "relaxed_in": "r²SCAN", "starting_structure": "a calculated one from the Alexandria database"}, "ground_state": {"method": "r²SCAN", "program": "our DFT code", "energy_above_hull_meV_per_atom": 16, "magnetic_order": "antiferromagnetic"}, "notes_on_the_results": {"notes": ["The remaining notes are on the crystal's structure and ground state.", "Only some starts reach its moments, and DFT often gives such a metal moments that the real one lacks, so this one's may not be real."]}, "run_times": {"this_property": ["Our DFT code, r²SCAN single point with Bader charges (12 atoms, 540 k-points, spin-polarised): 51 s on 16 vCPUs (AMD EPYC)."]}}